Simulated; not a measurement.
{"formula": "Sr6Ge2NF", "space_group": "Fm-3m", "property": "band gap", "method": {"name": "HSE06, without phonons or spin–orbit coupling, but for the values that name the coupling", "program": "dft", "known_error": "In our tests on 27 semiconductors to which it gave under 1 eV, HSE06 missed the measured gap by 0.2 eV on average."}, "notes": ["The change that spin–orbit coupling makes to the gap is from HSE06 made self-consistent with it."], "structure": {"cell": {"a": 10.176}, "sites": [["Sr", "24e", 0.2433, 0, 0], ["Ge", "8c", 0.25, 0.25, 0.25], ["N", "4a", 0, 0, 0], ["F", "4b", 0.5, 0.5, 0.5]], "relaxed_in": "r²SCAN+rVV10", "starting_structure": "a calculated one from the Alexandria database"}, "values": {"band_gap_eV": 0.37, "gap_type": "direct", "valence_top_at": "Γ", "conduction_bottom_at": "Γ", "least_direct_gap_eV": 0.37, "band_gap_with_spin_orbit_eV": 0.32, "least_direct_gap_with_spin_orbit_eV": 0.32}, "ground_state": {"method": "r²SCAN+rVV10", "program": "dft", "energy_above_hull_meV_per_atom": 5, "band_gap_eV": 0.21, "magnetic_order": "none"}, "run_times": {"this_property": ["HSE06 single point (10 atoms, 4×4×4 k-mesh): 13 s on 16 vCPUs (AMD EPYC).", "HSE06 single point with band energies, 3 runs (10 atoms, 4×4×4 k-mesh, bands at 2 k-points): 18 to 21 s each on 16 vCPUs (AMD EPYC), summing to 58 s.", "r²SCAN+SOC single point with band energies (10 atoms, 4×4×4 k-mesh, with a search for the band edges over many further k-points): 7 s on 16 vCPUs (AMD EPYC).", "HSE06+SOC single point (10 atoms, 4×4×4 k-mesh): 1.8 min on 16 vCPUs (AMD EPYC).", "HSE06+SOC single point with band energies, 3 runs (10 atoms, 4×4×4 k-mesh, bands at 2 k-points): 80 s each on 32 vCPUs (AMD EPYC), summing to 4.0 min.", "r²SCAN single point, 2 runs (10 atoms): 5 s (4×4×4 k-mesh) and 9 s (6×6×6 k-mesh) on 4 vCPUs (AMD EPYC).", "r²SCAN single point with band energies, 3 runs (10 atoms, 5×5×5 k-mesh): from 7 s (bands at 2 k-points) to 11 s (bands at 32 k-points) on 4 vCPUs (AMD EPYC), summing to 25 s.", "Together these used 3.0 vCPU-hours."]}}